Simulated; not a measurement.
{"formula": "C9H9F3N2O3S", "space_group": "P2_1", "property": "refractive index and optical absorption", "method": {"name": "r²SCAN+rVV10 by independent particles, moved to HSE06's gap, without excitons, local fields, phonons or spin–orbit coupling", "program": "dft", "known_error": "In our tests on three crystals of molecules or rare-gas atoms the refractive index was 6 to 9% too high, partly because their relaxed cells are denser than the measured ones."}, "notes": ["Local fields, which are strong in a molecule or a molecular ion, would lower the index most along its bonds, and can halve the birefringence, though they hardly changed a carbonate's.", "The onsets rest on HSE06's gap, which is too narrow in such crystals, and leave out excitons, which lower a real edge and so take back much of that error, or reverse it. In our two tests, that gap lay 0.3 and 0.4 eV above the measured edge of absorption.", "Coordinates of k are in the reciprocal axes of the conventional cell.", "The remaining notes are on the crystal's structure and ground state.", "In a crystal of molecules, the gap in r²SCAN+rVV10 was typically 35 to 45% narrower than by G₀W₀ in our tests."], "values": {"refractive_index_at_long_wavelengths": 1.68, "electronic_permittivity": 2.83, "refractive_index_at_589_nm": 1.71, "refractive_index_at_589_nm_by_polarisation": {"at 31° from c": 1.57, "along b": 1.76, "at 41° from a": 1.8}, "birefringence_at_long_wavelengths": 0.196, "birefringence_at_589_nm": 0.223, "abbe_number": 29, "onset_of_direct_absorption_at_1_per_μm_eV": 4.57, "onset_above_band_gap_eV": 0.01, "onset_of_direct_absorption_at_10_per_μm_eV": 4.58, "direct_absorption_at_589_nm_per_μm": 0, "efficiency_of_an_ideal_solar_cell_0.5_μm_thick_by_direct_absorption_percent": 0.0}, "structure": {"cell": {"a": 6.76, "b": 9.688, "c": 8.101, "beta": 99.53}, "sites": [["C", "2a", 0.0391, 0, 0.1071], ["C", "2a", 0.1698, 0.4901, 0.8457], ["C", "2a", 0.1687, 0.4786, 0.6569], ["C", "2a", 0.2464, 0.6274, 0.1085], ["C", "2a", 0.2889, 0.6109, 0.9289], ["C", "2a", 0.3147, 0.4003, 0.2478], ["C", "2a", 0.3695, 0.8587, 0.5672], ["C", "2a", 0.438, 0.3146, 0.3471], ["C", "2a", 0.4425, 0.085, 0.7028], ["H", "2a", 0.0982, 0.8984, 0.0853], ["H", "2a", 0.1198, 0.6545, 0.5321], ["H", "2a", 0.1425, 0.0536, 0.203], ["H", "2a", 0.1154, 0.3757, 0.6173], ["H", "2a", 0.1669, 0.3686, 0.1866], ["H", "2a", 0.1848, 0.0293, 0.5455], ["H", "2a", 0.2462, 0.3973, 0.9015], ["H", "2a", 0.2878, 0.7306, 0.1548], ["H", "2a", 0.3225, 0.4885, 0.6324], ["O", "2a", 0.0409, 0.5765, 0.5625], ["O", "2a", 0.2516, 0.787, 0.47], ["O", "2a", 0.3899, 0.2026, 0.7258], ["N", "2a", 0.324, 0.9923, 0.6028], ["N", "2a", 0.3709, 0.5332, 0.2231], ["S", "2a", 0.0199, 0.102, 0.9124], ["F", "2a", 0.2347, 0.7329, 0.8466], ["F", "2a", 0.3855, 0.1837, 0.3679], ["F", "2a", 0.4891, 0.5951, 0.9269]], "relaxed_in": "r²SCAN+rVV10", "starting_structure": "a measured one from the Crystallography Open Database"}, "ground_state": {"method": "r²SCAN+rVV10", "program": "dft", "energy_above_hull_meV_per_atom": 269, "magnetic_order": "none"}, "notes_on_the_results": {"notes": ["Every transition is moved up by 0.95 eV, which makes the least direct gap 4.57 eV, as in HSE06. That is also its band gap, to within 0.02 eV.", "The transition across r²SCAN+rVV10's least direct gap, at the zone-boundary point k = (0.5, 0, 0), is weak: its Kane energy 2|p|²/m is 0.28 eV, as a mean over polarisations. The first transition at that point whose mean Kane energy is 1 eV or more lies 2.81 eV higher. But absorption is strong just above that gap, so the transition across the least direct gap doesn't describe the edge.", "Some polarisation reaches 1 per μm at 4.57 eV, and at 4.83 eV all of them do, a spread of 0.26 eV. The first polarisation lies at 43° from a and the last at 37° from a, 80° apart.", "Up to 12 eV, the mean ε₂, smoothed by 0.1 eV, has 5 peaks, of which the lowest in energy and the most prominent are 3.8 at 4.7 eV, 2.8 at 6.1 eV, 2.1 at 7.6 eV and 1.6 at 8.9 eV.", "The remaining notes are on the crystal's structure and ground state.", "Its volume ends 5% smaller than in the measured structure from which it began. The calculation leaves out thermal and zero-point expansion."]}, "run_times": {"this_property": ["HSE06 single point with band energies (54 atoms, 12 k-points, bands at 7 k-points): 66 s on 16 vCPUs (Intel Xeon).", "r²SCAN+rVV10 single point with independent-particle optics (54 atoms, 36 k-points, 18-point k-mesh for the optics, 229 bands, k·p interpolation between the k-points): 86 s on 16 vCPUs (Intel Xeon).", "r²SCAN+rVV10 single point with independent-particle optics (54 atoms, 36 k-points, 1 k-point for the optics, 81 empty bands): 40 s on 16 vCPUs (Intel Xeon).", "Together these used 51 vCPU-minutes."]}}